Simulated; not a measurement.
{"formula": "SrPdIO6", "space_group": "C2", "property": "Bader charges", "method": {"name": "r²SCAN, with Bader's analysis of the density", "program": "our DFT code", "known_error": "In our tests on over 100 crystals, our DFT code's and VASP's mean charges of an element differed by 0.01 e in the median, and by about 0.3 e at most, in perchlorates, where our DFT code's match a calculation with all the electrons."}, "notes": ["Sites are numbered by element in the order of the structure's list, and are given only where an element's atoms differ by 0.05 e or more.", "A Bader charge is not an oxidation state: in a salt it's usually smaller, and in an alloy it also counts how the atoms share the space.", "Our own script averages the atoms' charges, and gives any maximum of the density on a bond between two like atoms of a non-metal or metalloid to those atoms.", "The values leave out spin–orbit coupling.", "The remaining notes are on the crystal's structure and ground state.", "r²SCAN can choose the wrong magnetic order, or give one to a crystal that really has none."], "caution": "The crystal's structure or ground state is in some doubt; see the notes after the results.", "values": {"mean_charges_e": {"Sr": 1.72, "Pd": 1.31, "I": 3.58, "O": -1.1}, "charges_of_unlike_sites_e": {"O1": -1.07, "O2": -1.14, "O3": -1.1}, "mean_basin_volumes_Å3": {"Sr": 17.8, "Pd": 13.1, "I": 8.6, "O": 14.9}}, "structure": {"cell": {"a": 5.38, "b": 9.026, "c": 5.326, "beta": 91.25}, "sites": [["Sr", "2a", 0, 0, 0], ["Pd", "2b", 0, 0.6708, 0.5], ["I", "2b", 0, 0.3367, 0.5], ["O", "4c", 0.1271, 0.4973, 0.7009], ["O", "4c", 0.1519, 0.2026, 0.7176], ["O", "4c", 0.2026, 0.8296, 0.6898]], "relaxed_in": "r²SCAN", "starting_structure": "a calculated one from the Alexandria database"}, "ground_state": {"method": "r²SCAN", "program": "our DFT code", "energy_above_hull_meV_per_atom": 11, "magnetic_order": "antiferromagnetic"}, "notes_on_the_results": {"notes": ["The remaining notes are on the crystal's structure and ground state.", "Without a U, the gap in r²SCAN of a compound with moments on an open d shell can be several times too narrow."]}, "run_times": {"this_property": ["Our DFT code, r²SCAN single point with Bader charges (18 atoms, 144 k-points, spin-polarised): 52 s on 16 vCPUs (Intel Xeon)."]}}